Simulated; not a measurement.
{"formula": "MgCd4Se5", "space_group": "I-4", "property": "point defect", "of": {"defect": "Se vacancy", "site": ["Se", "2c", 0, 0.5, 0.25]}, "method": {"name": "DD-RSH-CAM supercell at one k-point, with the atoms held where r²SCAN+rVV10 left them after a search in PBEsol, and corrected for its size", "program": "VASP 6.6.1, with our DFT code for the band gap and the permittivities, and pydefect 0.10.1 for the correction", "known_error": "Seven anion vacancies' levels were 0.2 eV from measured ones on average."}, "notes": ["The remaining notes are on the crystal's structure and ground state.", "The gap in r²SCAN+rVV10 is typically 20 to 30% too narrow, by our tests."], "caution": "Some of these results are doubtful; see the notes after them.", "values": {"host_band_gap_eV": 2.51, "stable_charges": [2, 0], "further_charges_may_be_stable": true, "transition_levels": [{"charges": "+2/0", "above_valence_band_eV": 1.69, "below_conduction_band_eV": 0.82}]}, "structure": {"cell": {"a": 9.589, "c": 6.065}, "sites": [["Mg", "2a", 0, 0, 0], ["Cd", "8g", 0.1003, 0.2984, 0.5008], ["Se", "2c", 0, 0.5, 0.25], ["Se", "8g", 0.0973, 0.8044, 0.757]], "relaxed_in": "r²SCAN+rVV10", "starting_structure": "a calculated one, made by putting other elements into a structure from the Materials Project or the Crystallography Open Database and relaxing it with the learned potential PET-OMat"}, "ground_state": {"method": "r²SCAN+rVV10", "program": "our DFT code", "energy_above_hull_meV_per_atom": 6, "magnetic_order": "none"}, "notes_on_the_results": {"notes": ["Charges from +2 to 0 were calculated, in a supercell of 50 atoms whose images lie 9.6 Å apart. There, at one mean-value k-point, away from Γ, VASP relaxed eight defect structures with PBEsol, and then, with r²SCAN+rVV10, the best at each charge that the defect held. A relaxation stops, often at its first step in the second functional, once it is predicted to gain under 4 meV more in the first or 8 meV in the second, and that gain is counted. One that runs out of steps may have up to 50 meV left. The size correction (after Kumagai and Oba) uses a static permittivity of 9.0. Of two sites it is on the one that is lowest at a charge of +2, by 0.19 eV in PBEsol. Its other charges were started only there, and on another site its levels may differ.", "VASP then ran DD-RSH-CAM on three of the defect's structures and on the perfect cell, with the atoms held. Those are the states that were stable in r²SCAN or might become so, and the hybrid hasn't tested any other charge. The valence-band top is the perfect cell's highest level, moved by r²SCAN's step from its k-point to the true top, and the gap of 2.5 eV is DD-RSH-CAM's by our DFT code. DD-RSH-CAM's share of exact exchange falls from 100% at short range to 17% at long range, which is the inverse of the crystal's electronic permittivity, and is half way between at 0.4 Å.", "As the Fermi level rises through the gap, the defect's charge goes from +2 to 0. (+2/0) lies 1.69 eV above the valence-band top and 0.82 eV below the conduction-band bottom. It takes more than one electron at once (negative U), and there the charge +1 lies 0.42 eV higher. No negative state was found to be stable in the gap.", "Counting from the valence-band top, the study from r²SCAN+rVV10's energies, in HSE06's gap of 1.9 eV, has (+2/0) at 1.08 eV. That puts (+2/0) 0.86 eV below HSE06's conduction-band bottom.", "At a charge of +2, its 4 nearest Cd (at first 2.64 Å away) move about 0.65 Å outwards. At a charge of 0, its 4 nearest Cd (at first 2.64 Å away) move by up to 0.1 Å outwards and 0.8 Å inwards.", "No run was made at a negative charge, since the search stops where PBEsol shows no level of the defect's own for more electrons, so such a state isn't ruled out."]}, "run_times": {"this_property": ["Our DFT code, r²SCAN DFPT permittivity and Born charges with their ground state (10 atoms, 96 k-points, 8×8×8 k-mesh for the density and further k-points of its own for the field's response): 1.8 min on 16 vCPUs (AMD EPYC).", "Our DFT code, RPA@r²SCAN dielectric matrix at one q-point with its ground state (10 atoms, 3 k-points, 1,163 empty bands, 150 eV screening cutoff): 73 s on 16 vCPUs (AMD EPYC).", "Our DFT code, DD-RSH-CAM single point (10 atoms, 81 k-points): 98 s on 16 vCPUs (Intel Xeon 6975P-C).", "Our DFT code, r²SCAN single point, 2 runs (10 atoms): 7 s (32 k-points) and 14 s (160 k-points) on 4 vCPUs (AMD EPYC).", "Our DFT code, r²SCAN single point with band energies, 2 runs (10 atoms, 32 k-points): 7 s (bands at 3 k-points) and 23 s (bands at 45 k-points) on 4 vCPUs (AMD EPYC).", "Our DFT code, HSE06 single point (10 atoms, 45 k-points): 44 s on 16 vCPUs (Intel Xeon).", "Our DFT code, r²SCAN single point with band energies (10 atoms, 81 k-points, bands at 4 k-points): 11 s on 4 vCPUs (AMD EPYC).", "Our DFT code, r²SCAN DFPT Γ-point phonons, permittivity and Born charges with their ground state (10 atoms, 48 k-points, 192-point k-mesh for the density and further k-points of its own for the field's response): 6.6 min on 4 vCPUs (Intel Xeon Platinum 8488C).", "pydefect, finite-size charge corrections, 9 runs: 2 to 3 s each on 4 vCPUs, summing to 19 s.", "Its runs, timed or not, include those on the perfect crystal, and the semilocal search for the defect's structures."]}}